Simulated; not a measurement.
{"formula": "W2NCl8", "space_group": "P-1", "property": "relaxed structure and formation energy", "method": {"name": "r²SCAN+U+rVV10 (U = 3 eV on W)", "program": "dft", "known_error": "On oxides and halides with a U in our tests, it missed measured formation enthalpies by 0.03 eV per atom and volumes by 2% on average. Its competing phases and elements may have used any of our builds. Put on one zero, their energies agreed within 0.13 meV per atom in nine of ten, but about one magnetic run in fifty ended in another state."}, "notes": ["A learned potential took the relaxation's first steps, and DFT finished it. No distortion of lower symmetry was looked for, except any that an order of spins or orbitals brings, so the crystal may be unstable against one.", "The values with spin–orbit coupling rest on a further run, with no atom moved and the spins started along c. All the others leave it out.", "The hull is built from a list of measured and predicted phases of these elements, in the same method. Most of those were relaxed by a learned potential and then loosely by DFT, which in a few left the potential's cell as it was.", "The energies of the metals with a U, and of O₂, F₂ and Cl₂, each have a shift that is fitted to measured formation enthalpies.", "A label such as Cl1 counts that element's sites, in the structure's order.", "The formation energy is relative to W's fitted energy, N₂ molecules and Cl₂'s fitted energy.", "Our list of phases has no other structure of this formula, so none was compared.", "The formation energy isn't corrected for spin–orbit coupling.", "r²SCAN+U+rVV10 can choose the wrong magnetic order, or give one to a crystal that really has none."], "caution": "Some of these results are doubtful; see the notes after them.", "values": {"formation_energy_eV_per_atom": -0.877, "energy_above_hull_meV_per_atom": 40, "band_gap_eV": 1.08, "gap_is_direct": false, "least_direct_gap_eV": 1.23, "density_g_per_cm3": 4.12, "volume_Å3_per_atom": 24.39, "magnetic_order": "ferromagnetic", "kind_of_order_is_decided_in_this_method": false, "net_moment_μB_per_formula_unit": 1.0, "band_gap_with_spin_orbit_eV": 1.07, "dimensions_of_bonding": 1, "is_polar": false, "nearest_neighbours_Å": {"W–N": 1.82, "W–Cl": 2.28}, "neighbours": {"W": "1 N at 1.82 Å and 5 Cl (3 at 2.28, 1 at 2.47 and 1 at 2.64 Å) [WNCl₅ octahedron, uneven bonds, angles 81 to 98°]", "N": "2 W at 1.82 Å (180° apart)", "Cl1": "2 W at 2.47 and 2.64 Å (99° apart)", "Cl2": "1 W at 2.28 Å", "Cl3": "1 W at 2.28 Å", "Cl4": "1 W at 2.28 Å"}, "shortest_distances_of_other_pairs_Å": {"W–W": 3.63}, "lowest_mixture_of_other_formulas": [{"formula": "WCl5", "space_group": "P-1", "share_of_atoms": 0.545, "formation_energy_eV_per_atom": -0.957, "structure_is_by_analogy": true}, {"formula": "WCl3", "space_group": "R-3", "share_of_atoms": 0.364, "formation_energy_eV_per_atom": -1.085}, {"formula": "N2", "share_of_atoms": 0.091}], "energy_above_that_mixture_meV_per_atom": 40}, "structure": {"cell": {"a": 6.237, "b": 6.308, "c": 6.953, "alpha": 89.76, "beta": 98.73, "gamma": 97.11}, "sites": [["W", "2i", 0.0528, 0.904, 0.7678], ["N", "1a", 0, 0, 0], ["Cl", "2i", 0.1128, 0.8036, 0.4129], ["Cl", "2i", 0.218, 0.6142, 0.8758], ["Cl", "2i", 0.2803, 0.2954, 0.3115], ["Cl", "2i", 0.3791, 0.1144, 0.7767]], "relaxed_in": "r²SCAN+U+rVV10 (U = 3 eV on W)", "before_relaxation": {"source": "a calculated one from the Materials Project", "space_group": "P-1", "cell": {"a": 6.492, "b": 6.548, "c": 6.988, "alpha": 90.21, "beta": 97.64, "gamma": 96.65}, "sites": [["W", "2i", 0.052, 0.909, 0.7675], ["N", "1a", 0, 0, 0], ["Cl", "2i", 0.1089, 0.8124, 0.4096], ["Cl", "2i", 0.2137, 0.6309, 0.8688], ["Cl", "2i", 0.2651, 0.2836, 0.3052], ["Cl", "2i", 0.3623, 0.1131, 0.7736]]}}, "notes_on_the_results": {"notes": ["Through its 1 N and 5 Cl, W shares an edge with 1 W, and a corner with 1 W (W–N–W 180°).", "The strongest bonds, judged by their lengths, form chains, and the shortest contact between those is Cl–Cl at 3.49 Å.", "The magnetic order is undecided, since the lowest states are too close to rank with confidence.", "Occupations of the d shells' natural orbitals, out of 1 for each spin, with U = 3 eV on W: W, majority 0.79, 0.46, 0.42, 0.39, 0.33 and minority 0.43, 0.41, 0.33, 0.29, 0.26.", "The band gap is indirect, from the zone-boundary point k = (0.5, −0.5, 0) to the zone-boundary point k = (0.5, 0, −0.5). Both edges of the gap belong to the majority spin. The least direct gap within one spin lies at a point near k = (0.16, −0.39, 0.17). Here k is in the reciprocal axes of the conventional cell.", "Where a spin is spread over several atoms, as here, the gap in r²SCAN+U+rVV10 was mostly from a tenth to nearly all of HSE06's in our tests."]}, "run_times": {"relaxation_and_ground_state": ["r²SCAN+U+rVV10 single point, 20 runs (spin-polarised): from 5 s to 16 s (both of those: 22 atoms, 20 k-points, light settings) on 16 vCPUs (AMD EPYC), summing to 3.0 min.", "r²SCAN+U+rVV10 single point (11 atoms, 40 k-points, light settings): 9 s on 4 vCPUs (AMD EPYC).", "r²SCAN+U+rVV10 relaxation, 3 runs (spin-polarised): from 17 s (11 atoms, 144 k-points, 2 steps) to 34 s (22 atoms, 72 k-points, 2 steps) on 16 vCPUs (AMD EPYC), summing to 69 s.", "r²SCAN+U+rVV10 single point with band energies, 4 runs (11 atoms, spin-polarised): from 11 s (30 k-points, bands at 20 k-points) to 23 s (144 k-points, bands at 151 k-points) on 16 vCPUs (AMD EPYC), summing to 76 s.", "r²SCAN+U+rVV10+SOC single point with band energies (11 atoms, 30 k-points, bands at 20 k-points): 57 s on 16 vCPUs (AMD EPYC).", "Together these used 1.7 vCPU-hours."]}}